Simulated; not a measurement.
{"formula": "Pt2Cu3Ga", "space_group": "Pmm2", "property": "orbital make-up of the electronic states", "method": {"name": "r²SCAN, with Löwdin's projections of the states", "program": "our DFT code", "known_error": "In our tests on 61 crystals, our DFT code and VASP agreed within 0.05 eV on a centre and 1 point on a share nine times in ten, but another choice of orbitals often changes a share by 10 to 60% of itself, and typically moves a centre by 0.1 eV, or by 0.3 for an early metal's d and 0.7 for a metal's p."}, "notes": ["Our DFT code projects the states on free atoms' orbitals, made orthogonal by Löwdin's method, and our own script averages over energy, so counts and shares are approximate.", "A shell's centre is the mean energy of the middle 80% of its filled states, over all its element's atoms, and its marks are the means around their 10% and 90% points. Its count includes its share of the bonds, so a formally empty shell has one too.", "Energies are from the Fermi level, and states are counted down to −12 eV, or −17 for Ga 4s and Ga 4p. A shell may have gaps between its marks, so its centre is a mean and needn't be a level. Weight in a distant band can pull a mark far out, and the centre too.", "Densities of states are of both spins, and are converged to about 5%, except beside narrow peaks and in dips. Those at the Fermi level are averaged over about 0.1 eV, so beside a steep edge they take in its tail.", "The rest of the states lies in shells that aren't named, such as most elements' outer s, or in no orbital, as between the atoms. Most metals' empty p shells aren't projected on, so their neighbours' counts and shares take in part of that weight.", "These states are calculated without spin–orbit coupling, which would split Pt 5d."], "values": {"filled_shells": {"Pt 5d": {"electrons_per_atom": 9.1, "centre_eV": -3.43, "lower_mark_eV": -5.7, "upper_mark_eV": -1.2}, "Cu 3d": {"electrons_per_atom": 9.8, "centre_eV": -2.68, "lower_mark_eV": -4.4, "upper_mark_eV": -1.3}, "Ga 4s": {"electrons_per_atom": 1.2, "centre_eV": -7.71, "lower_mark_eV": -10.6, "upper_mark_eV": -1.9}, "Ga 4p": {"electrons_per_atom": 2.4, "centre_eV": -4.77, "lower_mark_eV": -8.4, "upper_mark_eV": -0.9}}, "states_at_the_fermi_level_per_eV_per_atom": 0.25, "mean_states_per_eV_per_atom_in_ranges_from_the_fermi_level": {"−1.5 to 0 eV": 0.95, "−0.3 to 0 eV": 0.26, "0 to 0.3 eV": 0.25, "0 to 1.5 eV": 0.25}, "shares_at_the_fermi_level_percent": {"Pt 5d": 30, "Cu 3d": 20, "Ga 4p": 17, "Ga 4s": 4, "the rest": 30}, "states_at_the_fermi_level_per_eV_per_atom_of_its_element": {"Pt 5d": 0.23, "Cu 3d": 0.1, "Ga 4s": 0.054, "Ga 4p": 0.25}}, "structure": {"cell": {"a": 2.736, "b": 4.106, "c": 7.102}, "sites": [["Pt", "1a", 0, 0, 0], ["Pt", "1b", 0, 0.5, 0.4886], ["Cu", "1c", 0.5, 0, 0.3344], ["Cu", "1c", 0.5, 0, 0.6634], ["Cu", "1d", 0.5, 0.5, 0.8219], ["Ga", "1d", 0.5, 0.5, 0.1604]], "relaxed_in": "r²SCAN", "starting_structure": "a calculated one from the Alexandria database"}, "ground_state": {"method": "r²SCAN", "program": "our DFT code", "energy_above_hull_meV_per_atom": 107, "magnetic_order": "none"}, "notes_on_the_results": {"notes": ["Within 1.5 eV of the Fermi level the density of states, per eV and atom and averaged over about 0.1 eV, is highest (2.34) at the lower end of that range. Within 1.5 eV of the Fermi level it is lowest (0.22) at +1.15 eV."]}, "run_times": {"this_property": ["Our DFT code, r²SCAN single point with density of states (6 atoms, 585 k-points, 3,840-point k-mesh for the density of states): 19 s on 16 vCPUs (AMD EPYC)."]}}